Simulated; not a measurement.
{"formula": "C26H24CuN6O6", "space_group": "P-1", "property": "electric field gradients and quadrupole couplings", "method": {"name": "r²SCAN+rVV10", "program": "dft", "known_error": "In our tests on 74 crystals, none a known magnet or with a U, 83 quadrupole couplings lay typically 10% from the measured ones, but small ones can be far off, and in four salts with nearly degenerate d orbitals Fe's Mössbauer splittings were mostly 1.6 to 3 times too large."}, "notes": ["The gradients are for atoms at rest. Vzz is the tensor's principal value of largest size. A coupling is the size of eQVzz/h, for the isotope's tabulated quadrupole moment Q (Stone, IAEA, INDC(NDS)-0833, 2021). A site's number counts its element's sites in the structure's order.", "The gradients are those of the magnetic state, whose order, uneven filling of the orbitals or slight distortion can give a site a gradient or an asymmetry that the structure's symmetry forbids. Where it makes a site's atoms differ, the largest is given. An NQR line leaves out the hyperfine field of that order, which would split it.", "Our tests had no ²H, and no ¹⁴N in a molecule. Where water or a CH₃, NH₃ or NH₄ group turns, a measured coupling is an average, and can be far smaller.", "The remaining notes are on the crystal's structure and ground state.", "r²SCAN binds monovalent Cu in oxides too weakly against divalent Cu and the metal, by about 0.1 eV for each Cu atom in our test against measurement. So it makes Cu₂O unstable against CuO and Cu, though the real one is stable.", "Without a U, the gap in r²SCAN+rVV10 of a compound with moments on an open d shell can be several times too narrow.", "r²SCAN+rVV10 can choose the wrong magnetic order, or give one to a crystal that really has none."], "caution": "Some of these results are doubtful; see the notes after them.", "structure": {"cell": {"a": 7.943, "b": 8.238, "c": 9.954, "alpha": 77.03, "beta": 71.19, "gamma": 82.76}, "sites": [["N", "2i", 0.1544, 0.0437, 0.1047], ["N", "2i", 0.4101, 0.6429, 0.2849], ["N", "2i", 0.4565, 0.1958, 0.3234], ["H", "2i", 0.0251, 0.0455, 0.6975], ["H", "2i", 0.0282, 0.643, 0.5596], ["H", "2i", 0.0828, 0.4458, 0.13], ["H", "2i", 0.14, 0.0424, 0.4453], ["H", "2i", 0.1518, 0.5949, 0.3093], ["H", "2i", 0.2278, 0.4593, 0.9483], ["H", "2i", 0.2268, 0.7325, 0.6751], ["H", "2i", 0.3026, 0.5108, 0.0809], ["H", "2i", 0.3499, 0.1363, 0.9178], ["H", "2i", 0.3433, 0.2996, 0.7144], ["H", "2i", 0.4193, 0.7721, 0.7443], ["H", "2i", 0.4657, 0.7766, 0.9572], ["Cu", "1a", 0, 0, 0], ["C", "2i", 0.0983, 0.0172, 0.2497], ["C", "2i", 0.1275, 0.6965, 0.0053], ["C", "2i", 0.1861, 0.5161, 0.0436], ["C", "2i", 0.1689, 0.6556, 0.5033], ["C", "2i", 0.1905, 0.0654, 0.3291], ["C", "2i", 0.2386, 0.6277, 0.3628], ["C", "2i", 0.2802, 0.7065, 0.5665], ["C", "2i", 0.3085, 0.1164, 0.0347], ["C", "2i", 0.3514, 0.1426, 0.2562], ["C", "2i", 0.4045, 0.2162, 0.4643], ["C", "2i", 0.4107, 0.1657, 0.105], ["C", "2i", 0.4589, 0.7259, 0.4863], ["C", "2i", 0.4834, 0.31, 0.6529], ["O", "2i", 0.0005, 0.2413, 0.9024], ["O", "2i", 0.2097, 0.7828, 0.8859], ["O", "2i", 0.2542, 0.1899, 0.5472]], "relaxed_in": "r²SCAN+rVV10", "starting_structure": "a measured one from the Crystallography Open Database"}, "values": {"sites": {"N1": {"Vzz_1e21_V_per_m2": -5.35, "asymmetry": 0.09, "isotope": "14N", "quadrupole_coupling_size_MHz": 2.64, "highest_NQR_line_MHz": 2.04}, "N2": {"Vzz_1e21_V_per_m2": -9.9, "asymmetry": 0.35, "isotope": "14N", "quadrupole_coupling_size_MHz": 4.89, "highest_NQR_line_MHz": 4.1}, "N3": {"Vzz_1e21_V_per_m2": -6.3, "asymmetry": 0.56, "isotope": "14N", "quadrupole_coupling_size_MHz": 3.11, "highest_NQR_line_MHz": 2.77}, "H1": {"Vzz_1e21_V_per_m2": 2.66, "asymmetry": 0.09, "isotope": "2H", "quadrupole_coupling_size_MHz": 0.184, "highest_NQR_line_MHz": 0.142}, "H2": {"Vzz_1e21_V_per_m2": 2.88, "asymmetry": 0.06, "isotope": "2H", "quadrupole_coupling_size_MHz": 0.199, "highest_NQR_line_MHz": 0.152}, "H3": {"Vzz_1e21_V_per_m2": 2.83, "asymmetry": 0.02, "isotope": "2H", "quadrupole_coupling_size_MHz": 0.195, "highest_NQR_line_MHz": 0.147}, "H4": {"Vzz_1e21_V_per_m2": 2.96, "asymmetry": 0.06, "isotope": "2H", "quadrupole_coupling_size_MHz": 0.205, "highest_NQR_line_MHz": 0.157}, "H5": {"Vzz_1e21_V_per_m2": 2.78, "asymmetry": 0.07, "isotope": "2H", "quadrupole_coupling_size_MHz": 0.192, "highest_NQR_line_MHz": 0.148}, "H6": {"Vzz_1e21_V_per_m2": 2.81, "asymmetry": 0.04, "isotope": "2H", "quadrupole_coupling_size_MHz": 0.194, "highest_NQR_line_MHz": 0.148}, "H7": {"Vzz_1e21_V_per_m2": 2.66, "asymmetry": 0.07, "isotope": "2H", "quadrupole_coupling_size_MHz": 0.184, "highest_NQR_line_MHz": 0.141}, "H8": {"Vzz_1e21_V_per_m2": 2.73, "asymmetry": 0.03, "isotope": "2H", "quadrupole_coupling_size_MHz": 0.189, "highest_NQR_line_MHz": 0.143}, "H9": {"Vzz_1e21_V_per_m2": 2.85, "asymmetry": 0.07, "isotope": "2H", "quadrupole_coupling_size_MHz": 0.197, "highest_NQR_line_MHz": 0.151}, "H10": {"Vzz_1e21_V_per_m2": 2.7, "asymmetry": 0.05, "isotope": "2H", "quadrupole_coupling_size_MHz": 0.186, "highest_NQR_line_MHz": 0.142}, "H11": {"Vzz_1e21_V_per_m2": 2.79, "asymmetry": 0.23, "isotope": "2H", "quadrupole_coupling_size_MHz": 0.193, "highest_NQR_line_MHz": 0.156}, "H12": {"Vzz_1e21_V_per_m2": 2.89, "asymmetry": 0.07, "isotope": "2H", "quadrupole_coupling_size_MHz": 0.2, "highest_NQR_line_MHz": 0.153}, "Cu": {"Vzz_1e21_V_per_m2": -7.82, "asymmetry": 0.23, "Vzz_axis": "at 88° to its shortest bond (to N)", "isotope": "63Cu", "quadrupole_coupling_size_MHz": 41.6, "highest_NQR_line_MHz": 21.0}, "C1": {"Vzz_1e21_V_per_m2": 3.16, "asymmetry": 0.89}, "C2": {"Vzz_1e21_V_per_m2": 3.93, "asymmetry": 0.4}, "C3": {"Vzz_1e21_V_per_m2": 0.66, "asymmetry": 0.54}, "C4": {"Vzz_1e21_V_per_m2": 2.99, "asymmetry": 0.09}, "C5": {"Vzz_1e21_V_per_m2": 2.4, "asymmetry": 0.42}, "C6": {"Vzz_1e21_V_per_m2": 3.39, "asymmetry": 0.52}, "C7": {"Vzz_1e21_V_per_m2": 3.92, "asymmetry": 0.1}, "C8": {"Vzz_1e21_V_per_m2": 2.91, "asymmetry": 0.85}, "C9": {"Vzz_1e21_V_per_m2": -3.29, "asymmetry": 0.63}, "C10": {"Vzz_1e21_V_per_m2": 3.24, "asymmetry": 0.65}, "C11": {"Vzz_1e21_V_per_m2": 2.29, "asymmetry": 0.29}, "C12": {"Vzz_1e21_V_per_m2": 2.26, "asymmetry": 0.61}, "C13": {"Vzz_1e21_V_per_m2": 3.47, "asymmetry": 0.52}, "O1": {"Vzz_1e21_V_per_m2": 9.07, "asymmetry": 0.85, "isotope": "17O", "quadrupole_coupling_size_MHz": 5.61, "highest_NQR_line_MHz": 1.52}, "O2": {"Vzz_1e21_V_per_m2": -12.2, "asymmetry": 0.58, "isotope": "17O", "quadrupole_coupling_size_MHz": 7.58, "highest_NQR_line_MHz": 2.15}, "O3": {"Vzz_1e21_V_per_m2": -16.0, "asymmetry": 0.1, "isotope": "17O", "quadrupole_coupling_size_MHz": 9.9, "highest_NQR_line_MHz": 2.97}}}, "ground_state": {"method": "r²SCAN+rVV10", "program": "dft", "energy_above_hull_meV_per_atom": 203, "magnetic_order": "ferromagnetic", "kind_of_order_is_decided_in_this_method": false}, "notes_on_the_results": {"notes": ["By Löwdin's projections, Cu's d orbitals hold 9.33 electrons, and dxy + dx²−y² − (dxz + dyz)/2 − dz² is −0.56, with z along the axis of Vzz. These counts move charge from anions to cations, so they compare only between sites with like neighbours, and to about 0.03 electron. A positive imbalance makes Vzz more positive, but uneven p orbitals, which aren't counted, often outweigh it.", "Where the asymmetry is near 1, Vzz's sign and axis say little.", "The remaining notes are on the crystal's structure and ground state.", "Its volume ends 5% smaller than in the measured structure from which it began. The calculation leaves out thermal and zero-point expansion.", "The magnetic order is undecided, since the lowest states are too close to rank with confidence. The spins lie 7.9 Å or more apart and hardly couple, so they would be paramagnetic at all but the lowest temperatures."]}, "run_times": {"this_property": ["r²SCAN+rVV10 single point with electric field gradients (63 atoms, 80 k-points, spin-polarised): 2.0 min on 16 vCPUs (Intel Xeon).", "r²SCAN+rVV10 single point (63 atoms, 80 k-points, spin-polarised): 2.2 min on 16 vCPUs (Intel Xeon).", "Together these used 67 vCPU-minutes."]}}